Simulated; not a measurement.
{"formula": "RbMgRhCl6", "space_group": "P312", "property": "band gap", "method": {"name": "HSE06, without phonons or spin–orbit coupling, but for the values that name the coupling", "program": "dft", "known_error": "In our tests on 13 compounds of Ru, Rh or Os without moments, to which it gave under 2.3 eV, HSE06's gap was always wider than the measured one, by 0.35 eV on average."}, "notes": ["If this gap lies between the filled and the empty d levels of Rh, excitations within that shell can absorb light far below it.", "HSE06's band edges were sought on its k-mesh, at points where the ground state's bands lie at or near their edges, and where its own levels pointed to a narrower gap. So a place that symmetry doesn't fix is usually taken from those bands, and is only rough.", "Coordinates of k are in the reciprocal axes of the conventional cell."], "values": {"band_gap_eV": 3.63, "gap_type": "indirect, but nearly direct", "valence_top_at": "M", "conduction_bottom_at": "near k = (0.33, 0.33, 0.2)", "least_direct_gap_eV": 3.66, "least_direct_gap_at": "near k = (0.33, 0.33, 0.2)", "band_gap_with_spin_orbit_eV": 3.59}, "structure": {"cell": {"a": 6.232, "c": 7.357}, "sites": [["Rb", "1a", 0, 0, 0], ["Mg", "1d", "1/3", "2/3", 0.5], ["Rh", "1f", "2/3", "1/3", 0.5], ["Cl", "6l", 0.3691, 0.0167, 0.3149]], "relaxed_in": "r²SCAN+rVV10", "starting_structure": "a calculated one from the Alexandria database"}, "ground_state": {"method": "r²SCAN+rVV10", "program": "dft", "energy_above_hull_meV_per_atom": 31, "band_gap_eV": 2.27, "magnetic_order": "none"}, "notes_on_the_results": {"notes": ["The gap with spin–orbit coupling is HSE06's, less the 0.04 eV that the coupling takes from the gap in r²SCAN on this structure."]}, "run_times": {"this_property": ["HSE06 single point with band energies (9 atoms, 48 k-points, bands at 4 k-points): 25 s on 16 vCPUs (Intel Xeon).", "r²SCAN single point, 2 runs (9 atoms): 7 s (48 k-points) and 9 s (180 k-points) on 4 vCPUs (Intel Xeon).", "r²SCAN single point with band energies, 3 runs (9 atoms, 48 k-points): from 10 s (bands at 42 k-points) to 22 s (bands at 12 k-points) on 4 vCPUs (Intel Xeon), summing to 44 s.", "r²SCAN+SOC single point with band energies (9 atoms, 48 k-points, with a search for the band edges over many further k-points): 34 s on 16 vCPUs (Intel Xeon).", "Together these used 20 vCPU-minutes.", "Of these, the runs added for a study of the band edges with spin–orbit coupling (methods run: r²SCAN, r²SCAN+SOC) used 13 vCPU-minutes.", "A calculation may also rest on runs that weren't added for it."]}}